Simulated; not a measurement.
{"material": "amorphous SiO₂/largely crystalline HfO₂ with an oxide layer of 50% In and 50% Sn", "family": "dipole layers between amorphous silica and largely crystalline hafnia", "design": {"dopant": "Sn", "codopant": "In", "share": 50}, "added_cations_1e14_per_cm2": {"In": 3.63, "Sn": 3.63}, "method": "Learned potentials made this structure. NEP89 quenched the two films, and PET-MAD relaxed them, and then, with every mass set to 25 u, melted the middle of the stack at 5000 K, held it at 3200 K for 4.5 ps, cooled it to 1400 K in 9 ps and then to 100 K, and relaxed it. r²SCAN at 500 eV (PAW, Γ point, dipole correction) then relaxed it for up to 12 steps, towards 0.12 eV/Å. Atoms tagged 0 stayed where the potentials put them, and those tagged 2 moved as one body. The undoped stacks' and crystalline oxides' values were calculated beforehand in the DFT code, with the same PAW files. A threshold shift is the vacuum step of a blank, which is the same stack with a layer of HfO₂, less this stack's.", "check_against_measurements": "This method missed its check: for six elements, differences between mean shifts were 0.32 V off, where 0.25 was allowed and predicting no change gives 0.44. That supports a large change's direction, and not its size. The other quantities are unchecked. No measured shift was compared for In. No measured shift was compared for Sn.", "limits": "There is no silicon channel, gate metal or fixed charge, and the layer was put at the interface by hand. The potentials have no explicit long-range electrostatics. PET-MAD's energies favour large dipoles more than r²SCAN's do, so it probably exaggerates differences between layers. The slab's free faces can set its gap. The melt's height is fixed by an assumed volume for each oxide, which the added thickness mostly repeats.", "note": "This is one small glass. Its step scatters from glass to glass by 0.6 to 1.2 V, depending on the layer, so only the mean of many is a prediction. A state's shares are as the DFT code divides it among the atoms, and another division would give other shares.", "zero_of_the_shifts": "The blank only adds HfO₂ to HfO₂, which should shift nothing, yet its vacuum step lies 0.26 ± 0.05 V from that of the stack with no layer, for an unknown cause. So the zero of these shifts is unsure by about that much, and those from the blank were mostly more negative than the measured ones. This layer's mean shift is negative from the blank and positive from the stack with no layer, so the calculation doesn't show which way it moves a threshold.", "threshold_shift_of_all_cells_V": {"mean": -0.106, "standard_error": 0.069, "cells": 125, "mean_from_the_stack_with_no_layer": 0.149}, "r2SCAN": {"vacuum_step_hafnia_less_silica_eV": -1.608, "slab_gap_eV": 2.782, "highest_filled_state_shares": {"O": 0.96, "Si": 0.0, "Hf": 0.04, "In": 0.0, "Sn": 0.0}, "lowest_empty_state_shares": {"O": 0.55, "Si": 0.02, "Hf": 0.06, "In": 0.06, "Sn": 0.3}, "threshold_shift_V": -0.072, "largest_force_left_eV_per_angstrom": 0.096, "dopants": {"In": {"effective_coordination_number": 4.67, "oxygen_bond_angstrom": 2.118, "share_of_its_oxygens_on_Si": 0.47, "share_of_its_oxygens_on_Hf": 0.63}, "Sn": {"effective_coordination_number": 4.95, "oxygen_bond_angstrom": 2.031, "share_of_its_oxygens_on_Si": 0.29, "share_of_its_oxygens_on_Hf": 0.65}}, "Si_O_Si_bridges": 40, "oxygens_on_one_Si": 16, "O_O_bonds": 0}, "structure_from_the_learned_potentials": {"cell_angstrom": [10.5, 10.5, 29.0], "elements": "O O Si O O Si O Si Si O O O Si O O O O O O O O O O Si O O O O O Si Si O Si Si O O O O Si O O O O Si Si O Si Si Si O O Si Si O Si O O O Si O O O Si O Si O O Si O O O Si O O Hf O O O Hf O Hf O O O O O O Hf O O Hf O O O O O Hf O Hf O Hf O Hf O Hf Hf O Hf Hf Hf O Hf O O Hf O O Hf O Hf O Hf O O O O O O O O Hf Hf O Hf O O O O Hf O Hf O O O In O O Sn Sn O O O O O Sn O O Sn In O O O O O In In", "tags": "1011100100000111101111000110011001011110001000101000001011010010000110101212212112111221121111211222112222122221212121221122122111121112222112121111111111111111111111", "positions_angstrom": [[6.36, 7.269, 10.938], [4.267, 9.809, 8.648], [2.66, 10.078, 14.873], [6.128, 4.184, 16.184], [1.974, 10.243, 13.4], [1.011, 0.326, 6.601], [6.202, 9.382, 6.728], [8.428, 0.033, 11.8], [4.406, 6.244, 7.069], [1.91, 1.123, 5.499], [3.037, 5.492, 7.46], [6.726, 3.792, 5.04], [10.164, 8.204, 6.488], [1.174, 6.84, 9.89], [2.105, 0.769, 15.789], [3.51, 7.342, 11.05], [8.788, 3.715, 11.274], [7.624, 4.59, 7.458], [2.141, 9.379, 10.201], [7.66, 10.28, 13.217], [4.28, 10.314, 14.817], [2.785, 1.361, 9.88], [8.337, 10.475, 7.718], [10.288, 6.881, 9.029], [7.386, 8.302, 8.766], [1.901, 3.81, 9.21], [8.207, 9.215, 10.956], [5.408, 3.419, 7.322], [9.9, 5.67, 8.023], [2.007, 7.897, 10.819], [4.972, 7.545, 11.842], [10.489, 1.35, 7.306], [3.357, 1.663, 6.026], [2.349, 2.854, 10.477], [8.288, 2.269, 6.386], [1.1, 2.686, 11.533], [3.615, 3.502, 11.214], [0.684, 9.857, 17.487], [7.71, 7.852, 10.255], [9.252, 4.658, 5.536], [2.946, 2.609, 7.307], [0.332, 9.541, 5.875], [5.021, 9.087, 12.326], [2.288, 4.052, 7.635], [7.985, 3.82, 6.068], [8.599, 2.178, 9.022], [7.894, 2.766, 10.329], [4.647, 9.438, 7.107], [2.805, 10.404, 9.165], [0.233, 6.815, 5.853], [1.908, 10.267, 7.825], [6.268, 4.406, 8.311], [8.918, 1.454, 7.624], [4.84, 5.424, 5.704], [0.862, 0.842, 16.813], [10.433, 8.205, 8.102], [1.015, 8.206, 12.114], [6.619, 3.676, 9.754], [7.622, 9.087, 7.381], [9.041, 6.911, 10.116], [4.16, 0.255, 6.254], [5.475, 5.844, 8.278], [0.572, 9.56, 12.89], [4.175, 7.852, 6.86], [10.364, 5.351, 6.491], [8.543, 8.26, 6.328], [1.026, 4.237, 6.634], [4.485, 4.315, 16.058], [7.089, 5.06, 14.008], [4.233, 2.712, 5.11], [7.67, 1.338, 11.16], [5.255, 3.833, 5.725], [8.81, 6.577, 15.662], [6.733, 0.687, 23.9], [7.448, 0.815, 19.639], [6.736, 4.186, 23.91], [1.482, 0.685, 23.9], [8.834, 9.873, 19.345], [2.777, 9.427, 23.531], [4.427, 5.98, 16.138], [6.472, 6.061, 19.707], [9.503, 2.435, 22.141], [8.638, 9.31, 16.407], [6.777, 0.839, 15.58], [3.934, 3.53, 17.338], [9.174, 7.687, 23.952], [6.781, 5.933, 21.948], [4.485, 2.344, 18.788], [4.94, 4.587, 20.118], [6.778, 9.437, 21.943], [2.874, 5.122, 20.198], [0.472, 0.629, 20.352], [4.307, 0.605, 17.852], [6.811, 6.646, 17.739], [6.782, 2.443, 21.946], [6.522, 2.292, 18.551], [7.133, 3.23, 14.561], [1.53, 5.931, 21.948], [2.78, 2.431, 23.534], [6.734, 7.688, 23.902], [8.046, 8.414, 18.145], [3.863, 3.855, 14.675], [8.029, 9.433, 23.527], [4.25, 9.429, 22.141], [0.116, 0.685, 22.427], [8.03, 2.433, 23.531], [5.241, 7.689, 20.235], [8.03, 5.934, 23.533], [2.778, 5.928, 23.536], [0.115, 7.684, 22.427], [3.923, 7.681, 23.958], [4.426, 9.413, 19.403], [3.928, 4.179, 23.96], [6.52, 9.838, 18.314], [5.364, 7.681, 22.43], [10.055, 4.806, 17.834], [4.252, 5.931, 22.148], [8.651, 0.232, 15.012], [1.481, 7.68, 23.903], [0.119, 4.184, 22.431], [2.532, 9.274, 19.474], [0.545, 9.299, 19.48], [9.174, 0.681, 23.952], [9.501, 9.435, 22.135], [8.01, 4.773, 19.588], [3.922, 0.676, 23.954], [1.532, 2.441, 21.947], [8.101, 7.279, 19.884], [2.737, 3.193, 19.703], [9.971, 7.63, 18.099], [6.734, 6.392, 15.629], [5.369, 4.183, 22.434], [0.432, 4.44, 20.308], [0.661, 2.471, 19.686], [5.331, 0.676, 20.271], [4.254, 2.433, 22.147], [1.528, 9.432, 21.944], [9.178, 4.182, 23.954], [5.364, 0.681, 22.428], [0.313, 7.519, 20.393], [9.723, 6.022, 19.478], [1.485, 4.184, 23.909], [10.042, 1.218, 15.988], [9.502, 5.934, 22.144], [10.466, 8.171, 16.031], [0.263, 4.456, 14.038], [9.067, 2.086, 19.272], [10.112, 5.024, 15.828], [10.102, 3.218, 12.67], [4.913, 6.338, 12.934], [10.168, 9.292, 14.237], [1.176, 6.409, 16.096], [8.764, 2.175, 13.753], [6.26, 8.289, 15.534], [5.477, 9.949, 16.468], [8.625, 3.616, 15.991], [1.186, 1.978, 17.892], [2.967, 7.139, 16.839], [5.587, 0.327, 13.19], [5.78, 2.396, 13.252], [4.305, 8.511, 17.515], [10.064, 0.12, 12.082], [2.707, 6.216, 18.651], [2.305, 8.617, 15.524], [4.524, 4.314, 12.793], [8.217, 3.478, 17.978]]}, "structure_after_r2SCAN": {"cell_angstrom": [10.5, 10.5, 29.0], "elements": "O O Si O O Si O Si Si O O O Si O O O O O O O O O O Si O O O O O Si Si O Si Si O O O O Si O O O O Si Si O Si Si Si O O Si Si O Si O O O Si O O O Si O Si O O Si O O O Si O O Hf O O O Hf O Hf O O O O O O Hf O O Hf O O O O O Hf O Hf O Hf O Hf O Hf Hf O Hf Hf Hf O Hf O O Hf O O Hf O Hf O Hf O O O O O O O O Hf Hf O Hf O O O O Hf O Hf O O O In O O Sn Sn O O O O O Sn O O Sn In O O O O O In In", "tags": "1011100100000111101111000110011001011110001000101000001011010010000110101212212112111221121111211222112222122221212121221122122111121112222112121111111111111111111111", "positions_angstrom": [[6.376, 7.266, 10.937], [4.267, 9.809, 8.648], [2.703, 10.102, 14.721], [6.168, 4.226, 16.025], [2.006, 10.27, 13.256], [1.011, 0.326, 6.601], [6.202, 9.382, 6.728], [8.445, 0.04, 11.738], [4.406, 6.244, 7.069], [1.91, 1.123, 5.499], [3.037, 5.492, 7.46], [6.726, 3.792, 5.04], [10.164, 8.204, 6.488], [1.187, 6.83, 9.864], [2.127, 0.79, 15.627], [3.52, 7.326, 11.027], [8.808, 3.714, 11.238], [7.624, 4.59, 7.458], [2.153, 9.376, 10.194], [7.67, 10.28, 13.149], [4.318, 10.359, 14.677], [2.823, 1.36, 9.866], [8.337, 10.475, 7.718], [10.288, 6.881, 9.029], [7.386, 8.302, 8.766], [1.905, 3.813, 9.204], [8.23, 9.208, 10.924], [5.408, 3.419, 7.322], [9.9, 5.67, 8.023], [2.019, 7.886, 10.791], [4.98, 7.58, 11.805], [10.489, 1.35, 7.306], [3.357, 1.663, 6.026], [2.387, 2.855, 10.448], [8.288, 2.269, 6.386], [1.139, 2.653, 11.495], [3.642, 3.527, 11.179], [0.73, 9.878, 17.347], [7.72, 7.845, 10.246], [9.252, 4.658, 5.536], [2.946, 2.609, 7.307], [0.332, 9.541, 5.875], [5.01, 9.145, 12.204], [2.288, 4.052, 7.635], [7.985, 3.82, 6.068], [8.599, 2.178, 9.022], [7.887, 2.774, 10.312], [4.647, 9.438, 7.107], [2.812, 10.405, 9.157], [0.233, 6.815, 5.853], [1.908, 10.267, 7.825], [6.268, 4.406, 8.311], [8.918, 1.454, 7.624], [4.84, 5.424, 5.704], [0.905, 0.863, 16.67], [10.433, 8.205, 8.102], [1.015, 8.192, 12.074], [6.612, 3.682, 9.754], [7.622, 9.087, 7.381], [9.046, 6.905, 10.111], [4.16, 0.255, 6.254], [5.475, 5.844, 8.278], [0.594, 9.581, 12.794], [4.175, 7.852, 6.86], [10.364, 5.351, 6.491], [8.543, 8.26, 6.328], [1.026, 4.237, 6.634], [4.524, 4.338, 15.934], [7.101, 5.067, 13.83], [4.233, 2.712, 5.11], [7.65, 1.333, 11.118], [5.255, 3.833, 5.725], [8.84, 6.601, 15.511], [6.797, 0.668, 23.74], [7.488, 0.822, 19.491], [6.8, 4.167, 23.75], [1.546, 0.666, 23.741], [8.868, 9.876, 19.226], [2.842, 9.408, 23.372], [4.461, 5.999, 16.021], [6.513, 6.044, 19.522], [9.567, 2.416, 21.981], [8.68, 9.326, 16.303], [6.812, 0.881, 15.496], [4.01, 3.543, 17.219], [9.239, 7.668, 23.793], [6.845, 5.914, 21.789], [4.523, 2.341, 18.662], [4.993, 4.561, 19.966], [6.842, 9.417, 21.783], [2.915, 5.117, 20.046], [0.544, 0.627, 20.187], [4.347, 0.618, 17.698], [6.845, 6.66, 17.572], [6.846, 2.424, 21.787], [6.565, 2.301, 18.408], [7.177, 3.252, 14.43], [1.594, 5.912, 21.789], [2.844, 2.411, 23.374], [6.798, 7.669, 23.742], [8.071, 8.424, 18.025], [3.875, 3.884, 14.562], [8.094, 9.414, 23.367], [4.314, 9.41, 21.981], [0.18, 0.665, 22.267], [8.094, 2.414, 23.371], [5.292, 7.67, 20.075], [8.094, 5.914, 23.374], [2.843, 5.909, 23.376], [0.179, 7.664, 22.268], [3.987, 7.662, 23.799], [4.48, 9.396, 19.257], [3.992, 4.16, 23.801], [6.552, 9.841, 18.176], [5.428, 7.662, 22.271], [10.097, 4.822, 17.694], [4.316, 5.912, 21.988], [8.671, 0.248, 14.928], [1.546, 7.661, 23.744], [0.183, 4.165, 22.271], [2.585, 9.258, 19.313], [0.597, 9.294, 19.334], [9.239, 0.662, 23.792], [9.566, 9.416, 21.975], [8.053, 4.766, 19.435], [3.987, 0.656, 23.794], [1.596, 2.421, 21.787], [8.136, 7.266, 19.738], [2.781, 3.196, 19.562], [10.01, 7.65, 17.966], [6.758, 6.433, 15.442], [5.433, 4.164, 22.275], [0.486, 4.439, 20.151], [0.705, 2.468, 19.527], [5.366, 0.676, 20.114], [4.319, 2.414, 21.987], [1.592, 9.412, 21.785], [9.242, 4.163, 23.794], [5.428, 0.662, 22.269], [0.376, 7.505, 20.238], [9.769, 6.025, 19.337], [1.55, 4.164, 23.749], [10.062, 1.247, 15.885], [9.567, 5.914, 21.985], [10.499, 8.199, 15.91], [0.294, 4.493, 13.923], [9.118, 2.074, 19.104], [10.152, 5.063, 15.702], [10.15, 3.218, 12.597], [4.934, 6.419, 12.95], [10.196, 9.325, 14.14], [1.211, 6.441, 15.973], [8.804, 2.17, 13.644], [6.294, 8.336, 15.39], [5.503, 9.982, 16.328], [8.666, 3.657, 15.841], [1.244, 2.008, 17.736], [3.003, 7.162, 16.69], [5.616, 0.38, 13.042], [5.815, 2.436, 13.125], [4.343, 8.523, 17.371], [10.084, 0.135, 11.986], [2.769, 6.212, 18.499], [2.361, 8.641, 15.372], [4.604, 4.372, 12.714], [8.258, 3.476, 17.823]]}, "run_times": ["melt and quench of 2 cells with the learned potential PET-MAD, 64 runs (166 atoms): 2,500 to 6,075 s each on 4 vCPUs (AMD EPYC, Intel Xeon).", "r²SCAN relaxation, 127 runs (166 atoms): 131 to 1,155 s each on 16 vCPUs (AMD EPYC, Intel Xeon).", "HSE06 single point, 4 runs (166 atoms): 437 to 1,219 s each on 16 vCPUs (AMD EPYC, Intel Xeon)."]}